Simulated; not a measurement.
{"material": "amorphous Ge₂₈Sn₁₁Te₆₁", "family": "selector and phase-change alloys", "design": {"base": "Te", "second": "Sn", "second_percent": 11, "third": "Ge", "third_percent": 28, "fourth": null, "fourth_percent": 0}, "nominal_atomic_percent": {"Ge": 28.0, "Sn": 11.0, "Te": 61.0}, "method": "One cell of this glass, which learned potentials quenched from the melt and DFT then relaxed. One cell's values scatter about the glass's. The melts were cooled under a load, which was chosen to bring six trial glasses near their measured densities. So fast a quench leaves more disorder than a real glass has, and the composition may really crystallise or unmix. VASP then calculated the cells in r²SCAN+rVV10 at one k-point, without spin. A cell counts as relaxed if no force is over 0.15 eV/Å. A learned potential proposes how the ions follow a strain or a field, and directions in which it slides are pinned. That can leave one cell's modulus a fifth too high. The moduli are Voigt's averages, an upper bound. Neighbours are counted within 0.4 Å of the sum of their covalent radii but not across four-membered rings, and their means are over the atoms. The mean bond length averages each kind of bond's median. The formation energy is from the elements' crystals and molecules, whose runs had their own cutoff and k-meshes, with no correction. The electrons' responses are plain r²SCAN's. The spectrum is of independent electrons on a finer mesh, with the empty bands raised by HSE06's shift. Tauc's line is fitted where α is 100,000 to 400,000 per cm. The index is at 1550 nm, from that spectrum alone. The index leaves out the defects' absorption, below the Tauc gap or under 0.25 eV in r²SCAN. A nearly gapless cell's index can be a fifth from the others'.", "check_against_measurements": {"summary": "Against measurements on chalcogenide films and glasses, this method's mean error, and its root-mean-square error in a change, were: density 3% low and 4% (32 cases, and 1 with no value); Young's modulus 14% low and 20% (32 cases); index 7% high and 11% (18 cases); dielectric constant κ 4% high and 24% (8 cases, and 2 with no value); Tauc gap 22% low and 29% (27 cases). Over amorphous materials of all sorts, they were 1% high and 2% for 50 bond lengths, and 1% high and 13% for 53 coordination numbers. Between like materials the Tauc gap did no better than predicting no change. There were too few cases to judge dielectric constant κ. No formation energy or thermal conductivity was compared.", "properties": {"density": {"bar": "met", "least_change_taken_as_resolved": "10%"}, "Young's modulus": {"bar": "missed, with an error in a change of 20%, against a bar of 13% and 44% for predicting no change", "least_change_taken_as_resolved": "22%"}, "refractive index": {"bar": "missed, with an error in a change of 11%, against a bar of 3.5% and 22% for predicting no change", "least_change_taken_as_resolved": "13%"}, "mean bond length": {"bar": "missed, with an error in a change of 2.7% among films, against a bar of 2% and 22% for predicting no change", "least_change_taken_as_resolved": "4%"}, "mean coordination number": {"bar": "missed, with an error in a change of 13% (15% among films), against a bar of 10% and 69% for predicting no change", "least_change_taken_as_resolved": "17%"}}, "failed": {"Tauc gap, between like materials": "an error in a change of 29%, against a bar of 9% and 24% for predicting no change"}}, "atoms_in_the_cell": {"Ge": 28, "Sn": 11, "Te": 61}, "density_g_per_cm3": 5.617, "mean_coordination": 2.76, "mean_bond_length_angstrom": 2.76, "formation_energy_ev_per_atom": 0.01, "failures": ["It gave no elastic constants. They came out unstable, which this method's noise can cause."], "structure_from_the_learned_potential": {"cubic_cell_side_angstrom": 14.871, "positions_angstrom": {"Ge": [[0.984, 10.748, 8.971], [9.585, 13.749, 11.408], [12.757, 11.133, 0.21], [8.875, 4.443, 8.587], [14.452, 1.683, 7.532], [5.954, 0.19, 1.723], [1.92, 7.409, 4.801], [12.846, 13.677, 14.586], [13.89, 14.725, 4.364], [7.986, 2.639, 5.118], [12.041, 11.089, 4.073], [3.277, 5.864, 12.416], [14.433, 10.946, 11.958], [5.523, 6.548, 0.626], [5.332, 2.253, 8.232], [8.558, 2.339, 1.355], [10.353, 14.38, 2.921], [7.324, 0.866, 8.451], [4.23, 8.649, 8.402], [1.427, 4.644, 0.742], [3.705, 7.581, 2.046], [0.16, 3.418, 11.458], [12.969, 3.078, 14.567], [5.381, 13.25, 9.741], [5.564, 13.164, 13.627], [11.396, 4.915, 10.92], [5.557, 12.726, 2.632], [10.801, 7.585, 8.136]], "Sn": [[10.162, 5.757, 2.31], [0.071, 3.843, 4.367], [1.938, 13.76, 1.638], [9.119, 11.689, 7.748], [1.595, 10.483, 4.45], [5.897, 5.86, 6.29], [7.962, 10.17, 0.599], [2.73, 0.688, 5.865], [3.313, 9.718, 12.795], [14.786, 6.967, 8.04], [7.891, 5.111, 12.523]], "Te": [[8.843, 5.442, 5.713], [10.426, 8.032, 0.411], [9.694, 4.143, 14.735], [5.106, 2.752, 5.707], [3.706, 12.504, 11.754], [12.072, 9.701, 9.002], [8.584, 7.503, 9.559], [7.222, 0.21, 11.038], [0.438, 14.154, 13.629], [7.098, 5.807, 2.63], [0.26, 14.092, 6.896], [4.767, 8.692, 4.17], [7.457, 8.883, 3.22], [6.574, 8.761, 7.268], [11.104, 0.237, 13.065], [6.739, 13.606, 7.01], [3.492, 12.774, 4.25], [12.678, 0.572, 1.65], [4.951, 11.159, 0.594], [12.732, 2.353, 5.654], [3.322, 11.08, 7.878], [13.539, 1.794, 9.998], [10.088, 8.053, 5.72], [11.925, 5.177, 8.347], [0.723, 2.357, 13.791], [1.568, 9.124, 1.867], [10.168, 7.027, 11.907], [1.57, 3.264, 7.061], [11.425, 13.455, 5.306], [14.808, 12.787, 10.132], [6.801, 7.969, 13.768], [13.673, 4.851, 1.652], [4.043, 0.253, 14.778], [8.19, 14.838, 0.316], [10.781, 13.548, 9.176], [0.862, 11.329, 14.198], [3.6, 0.695, 9.301], [10.627, 11.703, 1.781], [0.97, 8.913, 10.908], [2.86, 5.339, 3.196], [14.397, 12.103, 3.084], [7.593, 11.727, 3.928], [13.466, 5.316, 12.432], [2.295, 4.475, 10.414], [13.06, 8.543, 1.174], [1.427, 6.901, 13.964], [4.725, 7.786, 10.906], [7.268, 10.928, 10.021], [9.633, 3.025, 11.046], [2.847, 6.666, 7.311], [11.942, 10.659, 12.542], [4.677, 4.416, 14.208], [1.503, 1.346, 3.153], [6.071, 4.59, 9.158], [10.225, 2.483, 3.361], [8.545, 11.54, 12.408], [6.157, 2.857, 2.291], [9.43, 1.938, 7.407], [14.239, 9.856, 7.048], [7.706, 14.837, 4.588], [14.199, 6.647, 5.161]]}}, "structure_relaxed_by_dft": {"cubic_cell_side_angstrom": 14.87, "positions_angstrom": {"Ge": [[1.054, 10.975, 8.825], [9.581, 13.736, 11.433], [12.802, 11.085, 0.158], [8.814, 4.384, 8.72], [14.427, 1.639, 7.57], [6.121, 0.098, 1.503], [1.841, 7.405, 4.863], [12.879, 13.719, 14.612], [13.912, 14.604, 4.399], [7.971, 2.582, 5.131], [12.154, 11.042, 4.008], [3.175, 5.695, 12.494], [14.497, 10.949, 11.874], [5.517, 6.538, 0.564], [5.295, 2.197, 8.284], [8.622, 2.35, 1.317], [10.442, 14.371, 2.968], [7.281, 0.803, 8.581], [4.0, 8.868, 8.664], [1.456, 4.541, 0.909], [3.751, 7.547, 2.107], [0.071, 3.351, 11.432], [12.964, 3.079, 14.561], [4.884, 13.143, 9.43], [5.6, 13.077, 13.425], [11.342, 4.902, 10.892], [5.7, 12.757, 2.645], [10.887, 7.614, 8.083]], "Sn": [[10.032, 5.754, 2.346], [14.869, 3.82, 4.466], [2.097, 13.806, 1.638], [8.933, 11.555, 7.884], [1.735, 10.516, 4.398], [5.819, 6.001, 6.417], [7.972, 10.241, 0.612], [2.747, 0.755, 5.807], [3.353, 9.542, 12.714], [14.734, 7.168, 8.018], [7.878, 5.261, 12.48]], "Te": [[8.725, 5.631, 5.699], [10.337, 8.113, 0.386], [9.667, 4.257, 14.703], [5.051, 2.739, 5.765], [3.569, 12.394, 11.72], [12.247, 9.693, 8.847], [8.646, 7.783, 9.476], [7.273, 0.213, 11.145], [0.527, 14.148, 13.727], [7.007, 5.794, 2.597], [0.267, 14.061, 6.947], [4.765, 8.721, 4.239], [7.477, 8.89, 3.231], [6.408, 8.8, 7.389], [11.213, 0.27, 12.992], [6.661, 13.612, 7.066], [3.653, 12.902, 4.277], [12.73, 0.635, 1.672], [4.997, 11.213, 0.607], [12.689, 2.243, 5.703], [3.311, 11.52, 7.651], [13.427, 1.73, 10.002], [10.179, 8.056, 5.646], [11.933, 5.159, 8.335], [0.733, 2.312, 13.761], [1.656, 9.098, 1.868], [10.199, 7.122, 11.824], [1.5, 3.284, 7.119], [11.544, 13.372, 5.303], [14.729, 12.891, 10.099], [6.93, 8.042, 13.848], [13.682, 4.788, 1.684], [4.212, 0.254, 14.588], [8.407, 14.814, 0.216], [10.7, 13.425, 9.171], [0.825, 11.242, 14.188], [3.411, 0.7, 9.286], [10.676, 11.816, 1.758], [1.132, 9.019, 10.734], [2.86, 5.33, 3.298], [14.521, 12.092, 2.993], [7.586, 11.586, 4.101], [13.4, 5.275, 12.453], [2.156, 4.487, 10.377], [12.966, 8.501, 1.127], [1.337, 6.767, 14.024], [4.658, 7.376, 11.098], [7.083, 11.002, 10.157], [9.553, 3.008, 11.098], [2.768, 6.752, 7.353], [12.023, 10.576, 12.479], [4.703, 4.331, 14.203], [1.601, 1.42, 3.076], [6.021, 4.526, 9.251], [10.23, 2.614, 3.363], [8.63, 11.445, 12.417], [6.173, 2.617, 2.299], [9.341, 1.967, 7.505], [14.495, 9.965, 6.775], [7.933, 14.762, 4.692], [14.098, 6.618, 5.162]]}}, "run_times": ["melt and quench on a learned NEP in LAMMPS, and an anneal on PET-MAD-S 1.6, 6 runs (100 atoms): 833 to 1,293 s each on 4 vCPUs (AMD EPYC).", "r²SCAN+rVV10 relaxation in VASP, 6 runs (100 atoms): 770 to 3,527 s each on 16 vCPUs (AMD EPYC, Intel Xeon).", "r²SCAN response to a field in VASP, with no result, 3 runs: 52 to 130 s each on 16 vCPUs (AMD EPYC, Intel Xeon).", "r²SCAN+rVV10 elastic constants in VASP, 5 runs (100 atoms): 915 to 1,855 s each on 16 vCPUs (AMD EPYC, Intel Xeon).", "HSE06 levels in VASP, 4 runs (100 atoms): 188 to 293 s each on 16 vCPUs (AMD EPYC, Intel Xeon).", "r²SCAN optical spectrum in VASP, 4 runs (100 atoms): 393 to 864 s each on 16 vCPUs (AMD EPYC).", "r²SCAN response to a field in VASP (100 atoms): 2,706 s on 16 vCPUs (Intel Xeon).", "r²SCAN+rVV10 force constants in VASP (100 atoms): 825 s on 16 vCPUs (AMD EPYC).", "r²SCAN+rVV10 elastic constants in VASP, with no result: 1,502 s on 16 vCPUs (AMD EPYC)."]}